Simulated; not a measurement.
{"formula": "Ag3VSe2S2", "space_group": "Cmm2", "property": "surface energy and band edges", "of": {"face": "(0 0 1)", "terminations": ["Ag, with 2 Se at 1.63 Å beneath it as cut", "2 S, with Ag2V at 1.31 Å beneath it as cut"]}, "method": {"name": "r²SCAN+rVV10 on a slab", "program": "dft"}, "notes": ["The cut breaks 5.6 Ag–S (2.48 Å) bonds per nm², besides 2.8 Ag–V (2.99 Å) contacts, for the two new faces together.", "The slab's two sides differ, so its energy and stress are their means, and any pair of numbers is in the order of the terminations.", "The slab is bare and stoichiometric. A learned potential (PET-OMat) chose its cut.", "The remaining notes are on the crystal's structure and ground state.", "r²SCAN+rVV10 puts Cu's and Ag's filled d levels too high, so such a compound's gap is typically 0.6 to 1.1 eV too narrow, and can close."], "caution": "Some of these results are doubtful; see the notes after them.", "structure": {"cell": {"a": 8.184, "b": 8.775, "c": 5.996}, "sites": [["Ag", "2a", 0, 0, 0], ["Ag", "4c", 0.25, 0.25, 0.5033], ["V", "2a", 0, 0, 0.4994], ["Se", "4d", 0.2411, 0, 0.7286], ["S", "4e", 0, 0.2061, 0.2837]], "relaxed_in": "r²SCAN+rVV10", "starting_structure": "a calculated one from the Open Quantum Materials Database", "slab": {"atoms": 32, "thickness_A": 24.0, "surface_cell": {"a": 6.0, "b": 6.0, "gamma": 94.0}}}, "values": {"mean_surface_energy_J_per_m2": null, "ionisation_energy_eV": null, "electron_affinity_eV": null}, "ground_state": {"method": "r²SCAN+rVV10", "program": "dft", "energy_above_hull_meV_per_atom": 102, "magnetic_order": "none"}, "notes_on_the_results": {"notes": ["As cut, the slab has an electric field inside, from a polar cut or from charge that passes between its sides, and it wasn't relaxed. Another termination of this face needn't have one. Such a field tilts a slab's levels, and makes its energy depend on its thickness. So its figures are unreliable, and none is given as a value."], "on_the_method": {"known_error": "None applies, since it gives no value."}}, "run_times": {"this_property": ["The learned potential PET-OMat, first guess at the structure, which DFT may not use (8 atoms): 12 s on 4 vCPUs (AMD EPYC).", "The learned potential PET-OMat, screening and relaxations of candidate slabs, 4 runs (at most 128 atoms): from 45 s (1 face) to 5.4 min (12 faces) on 16 vCPUs (AMD EPYC), summing to 9.5 min.", "r²SCAN+rVV10 single point, 25 runs: from 13 s (16 atoms, 96 k-points) to 2.5 min (48 atoms, 49 k-points, cell with vacuum) on 16 vCPUs (AMD EPYC), summing to 26 min.", "r²SCAN+rVV10 single point, 5 runs: from 17 s (8 atoms, 150 k-points) to 31 s (24 atoms, 6 k-points, cell with vacuum) on 4 vCPUs (AMD EPYC), summing to 1.8 min.", "r²SCAN+rVV10 relaxation in a fixed cell, 10 runs (cell with vacuum): from 35 s (32 atoms, 9 k-points, 5 steps) to 3.6 min (48 atoms, 25 k-points, 9 steps) on 16 vCPUs (AMD EPYC), summing to 14 min.", "r²SCAN+rVV10 single point with band energies, 4 runs (cell with vacuum): from 1.7 min (40 atoms, 20 k-points, bands at 29 k-points) to 2.6 min (48 atoms, 49 k-points, bands at 13 k-points) on 16 vCPUs (AMD EPYC), summing to 8.7 min.", "r²SCAN+rVV10 single point with band energies, 2 runs (8 atoms, bands at 1 k-point): 14 s (105 k-points) and 15 s (108 k-points) on 4 vCPUs (AMD EPYC).", "HSE06 single point with band energies (8 atoms, 105 k-points, bands at 7 k-points): 54 s on 16 vCPUs (AMD EPYC).", "HSE06 single point, 4 runs (cell with vacuum): from 72 s (24 atoms, 6 k-points) to 3.1 min (32 atoms, 9 k-points) on 16 vCPUs (AMD EPYC), summing to 9.1 min.", "Together these used 18 vCPU-hours.", "These runs were for 7 cuts of its faces together."]}}